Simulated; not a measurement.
{"formula": "TaTe2", "space_group": "R3m", "property": "a calculation that gave no result", "of": {"calculation": "magnetocrystalline anisotropy", "settings": {"functional": "r2SCAN", "self-consistent": false}}, "method": {"name": "magnetocrystalline anisotropy, for the crystal as relaxed in r²SCAN+rVV10", "program": "dft"}, "notes": ["The remaining notes are on the crystal's structure and ground state.", "r²SCAN+rVV10 can choose the wrong magnetic order, or give one to a crystal that really has none."], "caution": "The crystal's structure or ground state is in some doubt; see the notes after the results.", "structure": {"cell": {"a": 3.687, "c": 21.076}, "sites": [["Ta", "3a", 0, 0, 0], ["Te", "3a", 0, 0, 0.2473], ["Te", "3a", 0, 0, 0.4197]], "relaxed_in": "r²SCAN+rVV10", "starting_structure": "a calculated one from the Alexandria database"}, "ground_state": {"method": "r²SCAN+rVV10", "program": "dft", "energy_above_hull_meV_per_atom": 21, "magnetic_order": "antiferromagnetic"}, "notes_on_the_results": {"notes": ["The anisotropy is not settled, since second variation couldn't be solved, and self-consistent runs alone aren't made for an order of so low a symmetry. The finest k-mesh has 144 points, with a smearing of 0.1 eV.", "The remaining notes are on the crystal's structure and ground state.", "The crystal lies 21 meV per atom above another structure of this formula, one from the Materials Project in space group C2/m.", "In its magnetic order, a distortion strains the crystal by up to 0.3% and shifts atoms by up to 0.01 Å, which is averaged out in the structure that is given.", "Calculated moments can open a gap as narrow as this crystal's in one that is really a metal, as r²SCAN's do in TaSe₂, though a real gap may also be wider.", "The moments vanish in a run with spin–orbit coupling, so the magnetic order that is given may exist only without it."]}, "run_times": {"this_calculation": ["r²SCAN single point with force-theorem magnetic anisotropy, stopped by an error (12 atoms, 144 k-points, spin-polarised): 2.4 min on 16 vCPUs (AMD EPYC).", "r²SCAN single point (12 atoms, 144 k-points, spin-polarised): 80 s on 16 vCPUs (AMD EPYC).", "pymatgen, Ewald sums of magnetic dipoles: 1 s on 4 vCPUs (Intel Xeon).", "Together these used 59 vCPU-minutes."]}}